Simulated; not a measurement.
{"material": "amorphous La₄₄Ta₃₁Al₂₅ oxide", "nominal_atomic_percent": {"Al": 8.9, "La": 15.66, "O": 64.41, "Ta": 11.03}, "how_its_cells_were_made": "The learned potential PET-MAD-S 1.6 cooled 6 melts of about 101 atoms (starting temperature 4100 to 4500 K) at 90 to 99 K/ps, with its pressure corrected to DFT's, to 45% of their starting temperature, and then to 300 K in a few ps. VASP, in r²SCAN+rVV10 without spin, then relaxed each glass's atoms and volume at 0 K. Springs kept the hot anions from pairing. So fast a quench leaves more disorder than a real glass has, and the composition may really crystallise or unmix.", "cell": "Number 5 of 6. One cell's values scatter about the glass's.", "atoms_in_the_cell": {"Al": 9, "La": 15, "O": 66, "Ta": 12}, "structure": {"method": "A learned potential's quench, last relaxed in r²SCAN+rVV10 by our DFT code.", "cubic_cell_side_angstrom": 11.033, "positions_angstrom": {"Al": [[3.9, 6.41, 4.07], [5.07, 9.13, 3.15], [2.41, 7.09, 6.42], [10.58, 6.37, 7.12], [8.85, 6.37, 4.47], [6.54, 8.2, 5.1], [8.72, 3.15, 4.91], [0.47, 2.34, 6.0], [7.99, 9.45, 2.9]], "La": [[0.6, 4.96, 4.28], [8.81, 1.19, 8.43], [6.53, 4.46, 3.23], [6.41, 1.0, 5.36], [0.46, 8.32, 3.42], [0.52, 9.73, 7.95], [5.46, 7.22, 0.36], [6.18, 5.18, 7.04], [2.88, 10.91, 5.34], [10.54, 10.21, 0.44], [2.63, 4.74, 8.72], [4.69, 1.14, 1.85], [9.15, 2.76, 1.48], [4.61, 0.99, 8.73], [8.13, 8.31, 8.44]], "O": [[9.29, 7.27, 3.03], [4.7, 8.04, 4.59], [4.92, 10.69, 3.9], [3.14, 0.2, 0.03], [4.95, 5.22, 4.94], [1.93, 4.91, 0.08], [6.76, 0.91, 7.7], [9.97, 5.19, 0.72], [8.8, 6.82, 10.2], [2.93, 4.73, 3.73], [0.42, 6.07, 9.61], [4.06, 9.19, 9.4], [1.25, 5.93, 6.97], [6.14, 8.11, 6.98], [4.17, 1.71, 5.99], [4.4, 6.17, 2.39], [1.68, 9.41, 1.72], [0.18, 1.14, 4.5], [8.81, 1.34, 5.59], [3.85, 6.74, 7.42], [7.28, 5.91, 1.31], [10.31, 3.54, 5.61], [0.21, 3.47, 2.66], [6.94, 10.68, 2.01], [2.55, 8.79, 6.87], [7.73, 9.73, 4.85], [9.67, 10.05, 3.31], [5.01, 2.73, 3.81], [7.19, 3.55, 5.79], [7.38, 6.67, 5.3], [2.73, 2.56, 9.59], [6.63, 8.29, 3.15], [8.0, 2.42, 3.41], [6.47, 3.12, 1.14], [10.96, 1.11, 7.16], [8.64, 0.9, 0.18], [8.77, 10.1, 9.67], [9.37, 5.33, 7.92], [6.18, 5.82, 9.54], [8.42, 8.86, 1.15], [5.61, 3.17, 9.12], [8.19, 3.88, 10.14], [4.52, 4.71, 0.34], [4.02, 4.07, 6.92], [10.75, 3.26, 9.53], [4.4, 9.18, 1.52], [1.58, 6.23, 2.08], [0.08, 1.08, 1.65], [3.06, 7.29, 0.0], [2.78, 2.92, 1.89], [10.34, 7.87, 7.9], [2.64, 0.63, 3.12], [1.28, 8.83, 10.23], [2.3, 7.04, 4.68], [4.69, 10.3, 6.83], [0.39, 9.74, 5.37], [5.87, 0.56, 10.72], [10.29, 6.68, 5.39], [10.78, 7.75, 1.0], [9.25, 10.12, 6.97], [8.86, 4.75, 3.87], [1.34, 3.17, 7.41], [0.16, 0.48, 9.65], [1.93, 2.78, 4.91], [6.57, 8.93, 10.23], [2.34, 0.46, 7.91]], "Ta": [[4.39, 8.67, 7.66], [9.7, 10.72, 5.23], [8.93, 6.84, 1.06], [6.25, 4.12, 10.52], [7.3, 10.48, 0.1], [3.8, 3.43, 5.15], [2.87, 9.45, 0.25], [9.82, 4.88, 9.73], [1.22, 6.8, 0.17], [1.18, 1.82, 2.91], [1.25, 1.79, 8.75], [3.04, 4.79, 1.64]]}}, "density": {"method": "The volume that VASP's r²SCAN+rVV10 gave after the learned potential's quench.", "known_error": "It was 4% from the measured density (root mean square) in 45 oxide glasses and dense films.", "g_per_cm3": 6.87}, "thermal_conductivity": {"method": "Calculated by the harmonic theory of Allen and Feldman, in r²SCAN+rVV10 without spin, by our plane-wave PAW DFT code. That relaxed the cell's atoms again at its volume, to 0.003 eV/Å, and found its force constants by perturbation theory, at 500 eV and Γ. They were interpolated to 4×4×4 wavevectors, with the long-ranged forces of the Born charges. A mode's diffusivity sums its couplings to the others by the heat flux, and we gave that sum's delta function a Gaussian's standard deviation of 1.1 meV, which is four spacings of the lower half of the modes. The modes have Bose–Einstein statistics, and the structure is frozen at every temperature. Anharmonicity, the long free paths of sound waves, any electrons' heat and a film's interfaces are left out.", "known_error": "It usually reads low, and it failed its check on films. For about 55 bulk oxide glasses at room temperature, it gave a median 0.8 of the measured value, and 0.65 to 1.1 for eight in ten. About a quarter of those were measured as diffusivities, which we multiplied by our own heat capacities. For 19 oxide and nitride films the median was 0.8 too, but that range was 0.5 to 1.6, and it predicted the changes between one laboratory's films no better than assuming none. In–Zn and In–Ga–Zn oxides read 0.45 to 0.75, and no oxide of Hf or Zr could be checked. Other temperatures are nearly unchecked, and the cold values can be much lower still, as Si₃N₄'s was at 100 K.", "at_300_k_w_per_m_k": 0.785, "along_x_y_and_z_at_300_k_w_per_m_k": [0.898, 0.747, 0.708], "by_temperature_w_per_m_k": {"100 K": 0.394, "150 K": 0.541, "200 K": 0.649, "250 K": 0.728, "300 K": 0.785, "400 K": 0.856, "500 K": 0.896, "600 K": 0.921}}, "dielectric_response": {"method": "Perturbation theory in r²SCAN+rVV10 by our DFT code, on a shifted 2×2×2 mesh, with the ions' part from the harmonic modes at Γ. One soft mode can dominate that part in a cell.", "known_error": "These weren't themselves checked against measurements. In 356 oxide cells both constants were a median 2% above those of a method in VASP, whose static constant erred by about 25% against measured oxides. That one was 1.6 to 1.8 times too high for five of nine films with much La or Zr, and only 0.4 to 0.6 of the four highest measured constants, those of Nb₂O₅, SrTa₂O₆, LaLuO₃ and a bismuth borate.", "electronic_dielectric_constant": 4.19, "static_dielectric_constant": 20.0, "mean_born_charges_e": {"Al": 2.89, "La": 4.27, "O": -2.38, "Ta": 5.58}}, "run_times": ["r²SCAN+rVV10 relaxation, perturbation theory with a field and Allen–Feldman sums in our DFT code (102 atoms): 548 s on 16 vCPUs (AMD EPYC)."]}